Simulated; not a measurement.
{"formula": "Ag2AuAl", "space_group": "I4/mmm", "property": "Mössbauer parameters", "of": {"nucleus": "197Au"}, "method": {"name": "r²SCAN", "program": "dft", "known_error": "Those of linear gold(I) were 11 to 38% too small, and those of square-planar gold(III) up to 1.9 mm/s off, most of all where the measured one is near zero."}, "notes": ["Spin–orbit coupling is left out, which can move the gradients at and beside Au. In our tests it moved some heavy elements' by next to nothing, and Bi's in Bi₂Se₃ by over half."], "values": {"sites": {"Au": {"isomer_shift_mm_per_s": null, "quadrupole_splitting_mm_per_s": -1.48, "Vzz_1e21_V_per_m2": -14.0, "asymmetry": 0, "Vzz_axis": "along c"}}}, "structure": {"cell": {"a": 3.912, "c": 8.692}, "sites": [["Ag", "4d", 0, 0.5, 0.25], ["Au", "2a", 0, 0, 0], ["Al", "2b", 0, 0, 0.5]], "relaxed_in": "r²SCAN", "starting_structure": "a calculated one from the Alexandria database"}, "ground_state": {"method": "r²SCAN", "program": "dft", "energy_above_hull_meV_per_atom": 70, "magnetic_order": "none"}, "notes_on_the_results": {"notes": ["The parameters are for atoms at rest. Velocities are for the γ ray of 77.3 keV. The splitting has the sign of eQVzz, for the ground level's tabulated quadrupole moment Q of +547 mb (Stone, IAEA, INDC(NDS)-0833, 2021).", "At Au the isomer shift comes out as +2.31 mm/s.", "By Löwdin's projections in the DFT code, Au's d orbitals hold 9.68 electrons, and dxy + dx²−y² − (dxz + dyz)/2 − dz² is −0.07, with z along the axis of Vzz. These counts move charge from anions to cations, so they compare only between sites with like neighbours, and to about 0.03 electron. A positive imbalance makes Vzz more positive, but uneven p orbitals, which aren't counted, often outweigh it.", "The isomer shift is against a source in Pt, from the density at the nucleus by a straight line that is fitted to the measured shifts of 12 sites. It misses those by nearly a fifth of their range, so the shift isn't given as a value."]}, "run_times": {"this_property": ["r²SCAN single point with electric field gradients (4 atoms, 16,000 k-points): 2.2 min on 4 vCPUs (Intel Xeon).", "r²SCAN single point with electric field gradients on a coarser k-mesh as a check (4 atoms, 6,615 k-points): 52 s on 4 vCPUs (Intel Xeon).", "r²SCAN single point (4 atoms, 3,200 k-points): 29 s on 4 vCPUs (Intel Xeon).", "Together these used 14 vCPU-minutes."]}}